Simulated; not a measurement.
{"formula": "Zr3TiZn8", "space_group": "P3m1", "property": "Bader charges", "method": {"name": "r²SCAN, with Bader's analysis of the density", "program": "our DFT code", "known_error": "In our tests on over 100 crystals, our DFT code's and VASP's mean charges of an element differed by 0.01 e in the median, and by about 0.3 e at most, in perchlorates, where our DFT code's match a calculation with all the electrons."}, "notes": ["A Bader charge is not an oxidation state: in a salt it's usually smaller, and in an alloy it also counts how the atoms share the space.", "Our own script averages the atoms' charges, and gives any maximum of the density on a bond between two like atoms of a non-metal or metalloid to those atoms.", "Electrons between the atoms, as in an electride, count as an atom's unless the density has a maximum there.", "The remaining notes are on the crystal's structure and ground state.", "r²SCAN can give a metal moments that are too large, or that the real one lacks, and can choose the wrong order."], "caution": "The crystal's structure or ground state is in some doubt; see the notes after the results.", "structure": {"cell": {"a": 5.179, "c": 8.34}, "sites": [["Zr", "1a", 0, 0, 0], ["Zr", "1a", 0, 0, 0.3718], ["Zr", "1b", "1/3", "2/3", 0.5094], ["Ti", "1b", "1/3", "2/3", 0.8724], ["Zn", "1c", "2/3", "1/3", 0.44], ["Zn", "1c", "2/3", "1/3", 0.939], ["Zn", "3d", 0.4952, 0.5048, 0.1868], ["Zn", "3d", 0.8374, 0.1626, 0.6908]], "relaxed_in": "r²SCAN", "starting_structure": "a calculated one from the Alexandria database"}, "values": {"mean_charges_e": {"Zr": 1.16, "Ti": 0.99, "Zn": -0.56}, "mean_basin_volumes_Å3": {"Zr": 16.6, "Ti": 13.7, "Zn": 16.3}}, "ground_state": {"method": "r²SCAN", "program": "our DFT code", "energy_above_hull_meV_per_atom": 8, "magnetic_order": "ferromagnetic"}, "notes_on_the_results": {"notes": ["The remaining notes are on the crystal's structure and ground state.", "Another structure of this formula, one from the Materials Project in space group R3m, lies 6 meV per atom below the crystal."]}, "run_times": {"this_property": ["Our DFT code, r²SCAN single point with Bader charges (12 atoms, 576 k-points, spin-polarised): 60 s on 16 vCPUs (AMD EPYC)."]}}